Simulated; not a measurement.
{"formula": "Sc7Zr2", "space_group": "P-31m", "property": "relaxed structure and formation energy", "method": {"name": "r²SCAN", "program": "dft", "known_error": "On alloys and other crystals with few anions or none in our tests, it missed measured formation enthalpies by 0.05 eV per atom and volumes by 1.5% on average. Its competing phases and elements may have used any of our builds. Put on one zero, their energies agreed within 0.13 meV per atom in nine of ten, but about one magnetic run in fifty ended in another state."}, "notes": ["A learned potential took the relaxation's first steps, and DFT finished it. No distortion of lower symmetry was looked for, except any that an order of spins or orbitals brings, so the crystal may be unstable against one.", "The hull is built from a list of measured and predicted phases of these elements, in the same method. Most of those were relaxed by a learned potential and then loosely by DFT, which in a few left the potential's cell as it was.", "In our tests the cohesive energies of 22 transition metals missed by 0.4 eV per atom on average, and a compound carries its elements' errors in proportion.", "The states at the Fermi level are averaged over about 0.1 eV.", "A label such as Sc1 counts that element's sites, in the structure's order.", "The formation energy is relative to hcp Sc (ferromagnetic in r²SCAN, unlike the real metal; the moments lower that metal by about 40 meV per Sc atom) and ω-Zr (lower in r²SCAN than its usual form)."], "caution": "Some of these results are doubtful; see the notes after them.", "structure": {"cell": {"a": 5.62, "c": 8.045}, "sites": [["Sc", "1a", 0, 0, 0], ["Sc", "6k", 0.334, 0, 0.3251], ["Zr", "2c", "1/3", "2/3", 0]], "relaxed_in": "r²SCAN", "before_relaxation": {"source": "a calculated one from the Alexandria database", "space_group": "P-31m", "cell": {"a": 5.592, "c": 7.961}, "sites": [["Sc", "1a", 0, 0, 0], ["Sc", "6k", 0.3364, 0, 0.3266], ["Zr", "2c", "1/3", "2/3", 0]]}}, "values": {"formation_energy_eV_per_atom": 0.065, "energy_above_hull_meV_per_atom": 70, "cohesive_energy_eV_per_atom": 4.33, "band_gap_eV": 0.0, "states_at_fermi_level_per_eV_per_atom": 1.16, "unenhanced_sommerfeld_coefficient_mJ_per_K2_per_mol_of_atoms": 2.73, "density_g_per_cm3": 3.75, "volume_Å3_per_atom": 24.45, "magnetic_order": "antiferromagnetic", "kind_of_order_is_decided_in_this_method": false, "net_moment_μB_per_formula_unit": 0.0, "dimensions_of_bonding": 3, "is_polar": false, "nearest_neighbours_Å": {"Sc–Sc": 3.22, "Sc–Zr": 3.22}, "neighbours": {"Sc1": "6 Sc at 3.22 Å and 6 Zr at 3.24 Å [cuboctahedron]", "Sc2": "2 Zr at 3.22 Å and 10 Sc at 3.22 to 3.38 Å [cuboctahedron]", "Zr": "9 Sc (6 at 3.22 and 3 at 3.24 Å) and 3 Zr at 3.24 Å [cuboctahedron]"}, "lowest_mixture_of_other_formulas": [{"formula": "Sc", "share_of_atoms": 0.75}, {"formula": "ScZr8", "space_group": "P6/mmm", "share_of_atoms": 0.25, "formation_energy_eV_per_atom": -0.02, "structure_is_by_analogy": true}], "energy_above_that_mixture_meV_per_atom": 70}, "notes_on_the_results": {"notes": ["Another structure of this formula, one built by analogy with a form of Zr₂Ni₇, in space group Cmcm, lies 54 meV per atom below the crystal. That structure has a formation energy of 0.011 eV per atom and 24.4 Å³ per atom, and is listed with 18 atoms in its primitive cell. On its own mesh of k-points, that structure's gap is zero in r²SCAN.", "The relaxed crystal is itself among the listed phases, one from Alexandria.", "The magnetic order is undecided, since the lowest states are too close to rank with confidence. DFT often gives a metal weak moments that the real one lacks, so this one's may not be real."]}, "run_times": {"relaxation_and_ground_state": ["The learned potential PET-MAD, first guess at the structure, which DFT may not use (9 atoms): 10 s on 4 vCPUs (AMD EPYC).", "r²SCAN single point, 11 runs (9 atoms): from 7 s (245 k-points, light settings) to 69 s (245 k-points, spin-polarised, light settings) on 4 vCPUs, summing to 5.6 min.", "r²SCAN single point, 37 runs (spin-polarised): from 12 s (18 atoms, 96 k-points, light settings) to 2.4 min (9 atoms, 245 k-points, light settings) on 16 vCPUs, summing to 22 min.", "r²SCAN relaxation, 9 runs (9 atoms, spin-polarised): from 21 s (245 k-points, 5 steps) to 88 s (245 k-points, 6 steps) on 16 vCPUs, summing to 9.3 min.", "r²SCAN single point with band energies (9 atoms, 375 k-points, bands at 131 k-points, spin-polarised): 91 s on 16 vCPUs (AMD EPYC).", "Together these used 9.2 vCPU-hours."]}}